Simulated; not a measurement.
{"formula": "AuSnBi2", "space_group": "P4/nmm", "property": "optical response and colour of a metal", "method": {"name": "r²SCAN+rVV10", "program": "dft", "known_error": "In our tests on 21 metals, its reflectance near 633 nm missed the measured one by 4 percentage points in the median, but by 19 to 28 in copper, TiN and AuAl₂, and in an earlier test by 38 in VN."}, "notes": ["The spectrum is that of independent particles, without local fields or spin–orbit coupling. The free electrons' damping isn't calculated, but taken as 0.1 eV. The transitions between bands are smeared by 0.1 eV, and their lifetimes, which would smooth peaks and dips, are left out.", "A reflectance is a flat surface's at normal incidence, and the colour is that of its mirror reflection in daylight. They and ε are means over polarisations. The film is free-standing and has that mean ε, and the sunlight is AM1.5G. The sphere is far smaller than the wavelength, and a value for a range is a mean over photon energy.", "r²SCAN+rVV10 puts the filled d bands of Au too high, so any transitions from them begin too low, in a true metal by some tenths of an eV. Local fields would change ε most for light polarised perpendicular to its layers.", "The lowest plasmon is taken as the first energy at which ε₁ rises through zero with an ε₂ under 2, or under 5 if that zero is sharp. The strongest peak of energy loss can lie far higher. Over 8 eV ε₁ often grazes zero, so the plasmon can be many eV wide, and another zero could have counted. Its energy hasn't been tested against measurement."], "values": {"unscreened_plasma_energy_of_free_electrons_eV": 6.11, "least_unscreened_plasma_energy_over_polarisations_eV": 3.15, "polarisation_of_plasmon_and_onset": "across c", "lowest_plasmon_eV": 10.89, "interband_onset_eV": null, "reflectance_percent": {"450 nm": 69, "550 nm": 70, "633 nm": 71, "650 nm": 71}, "permittivity_at_633_nm": {"ε1": -17, "ε2": 27}, "interband_ε2": {"0.5 eV": 69, "0.75 eV": 58, "1 eV": 47, "1.25 eV": 38, "1.5 eV": 30, "2 eV": 25, "3 eV": 12, "5 eV": 4.5}, "plasmonic_quality_−ε1/ε2_at_633_nm": 0.63, "colour_CIELAB": {"L*": 87, "a*": 0, "b*": 1, "C*": 1}, "sunlight_absorbed_by_an_opaque_piece_percent": 28, "daylight_through_a_10_nm_film_percent": 17, "width_of_hyperbolic_range_eV": 0.0, "absorption_of_a_small_sphere_in_water_um2_per_um3": {"400 to 700 nm": 11, "700 to 1350 nm": 3.1}, "mean_interband_ε2_from_800_to_2500_nm": 47}, "structure": {"origin_choice": 2, "cell": {"a": 3.983, "c": 14.395}, "sites": [["Au", "2c", 0.25, 0.25, 0.1089], ["Sn", "2c", 0.25, 0.25, 0.916], ["Bi", "2c", 0.25, 0.25, 0.3056], ["Bi", "2c", 0.25, 0.25, 0.5951]], "relaxed_in": "r²SCAN+rVV10", "starting_structure": "a calculated one from the Alexandria database"}, "ground_state": {"method": "r²SCAN+rVV10", "program": "dft", "energy_above_hull_meV_per_atom": 104, "magnetic_order": "none"}, "notes_on_the_results": {"notes": ["The free electrons' plasma energy is 6.11 eV (7.1 across c and 3.2 along c). The plasmon is given for light polarised across c, where the crystal conducts best. With the transitions between bands, the lowest plasmon lies at 10.89 eV, where that polarisation's ε₁ rises through zero and ε₂, with the free electrons' part, is 0.93.", "For light polarised across c, the ε₂ of the transitions between bands is already over 1 at 0.3 eV, the lowest energy that is looked at, so no onset is given. A clear window, in which it stays under 1 just above the plasmon, is looked for only where the plasmon lies under 5 eV.", "At 633 nm, by axis, ε is −25 + 28i across c and −1.9 + 27i along c. Depending on the polarisation, it reflects 77% across c and 59% along c, a contrast of 18 points.", "The absorption of a small sphere of it in water has no strong, clear peak between 0.5 and 5 eV, but rises to 121 μm² per μm³ by 5 eV. The sphere's plasmon needs ε₁ near −3.5 and a small ε₂.", "From 0.52 eV to 1.88 eV, ε₁ is negative for one polarisation and positive for another. But to count as hyperbolic it has to be larger in size than ε₂ in both, and no such range is 0.05 eV wide. Within that stretch it comes nearest at 0.71 eV, where ε is −85 + 77i across c and 13 + 49i along c.", "The remaining notes are on the crystal's structure and ground state.", "The crystal's relaxation began in space group Pmmn with 8 atoms in the primitive cell, and ended within 0.03 Å of the higher symmetry of space group P4/nmm."]}, "run_times": {"this_property": ["r²SCAN+rVV10 single point with independent-particle optics (8 atoms, 256 k-points, 128-point k-mesh for the optics, 131 bands, k·p interpolation between the k-points): 2.9 min on 4 vCPUs (Intel Xeon)."]}}